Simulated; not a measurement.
{"formula": "MgFeGeO4", "space_group": "Imma", "property": "refractive index and optical absorption", "method": {"name": "r²SCAN+U by independent particles, moved to HSE06's gap, without excitons, local fields, phonons or spin–orbit coupling", "program": "dft", "known_error": "We have no test on magnets, and in our tests on 54 other crystals with direct gaps over 1.2 eV, it missed the refractive index measured below the gap by 3% on average."}, "notes": ["In a magnet one shift for all transitions is crude, and those within an ion's own shell, which colour many such crystals, are missing.", "The onsets share the error of HSE06's gap. In our tests on 44 magnetic insulators of 3d metals, HSE06 missed the measured gap, mostly an edge of absorption, by 0.7 eV on average, and was usually too wide.", "The remaining notes are on the crystal's structure and ground state.", "In our tests on oxides, the gap in r²SCAN with a U missed measured ones by 0.5 eV on average, and was about as often too wide as too narrow.", "r²SCAN+U can choose the wrong magnetic order, or give one to a crystal that really has none."], "values": {"refractive_index_at_long_wavelengths": 1.9, "electronic_permittivity": 3.62, "refractive_index_at_589_nm": 1.95, "refractive_index_at_589_nm_by_polarisation": {"along a": 1.94, "along b": 1.95, "along c": 1.95}, "birefringence_at_long_wavelengths": 0.011, "birefringence_at_589_nm": 0.017, "abbe_number": null, "onset_of_direct_absorption_at_1_per_μm_eV": 3.67, "onset_above_band_gap_eV": 1.09, "onset_of_direct_absorption_at_10_per_μm_eV": 4.84, "direct_absorption_at_589_nm_per_μm": 0, "efficiency_of_an_ideal_solar_cell_0.5_μm_thick_by_direct_absorption_percent": 1.7}, "structure": {"cell": {"a": 5.823, "b": 5.966, "c": 8.368}, "sites": [["Mg", "4a", 0, 0, 0], ["Fe", "4c", 0.25, 0.25, 0.25], ["Ge", "4e", 0, 0.25, 0.6248], ["O", "8h", 0, 0.0079, 0.7492], ["O", "8i", 0.2498, 0.25, 0.9971]], "relaxed_in": "r²SCAN+U (U = 2.5 eV on Fe)", "starting_structure": "a calculated one from the Alexandria database"}, "ground_state": {"method": "r²SCAN+U", "program": "dft", "energy_above_hull_meV_per_atom": 0, "magnetic_order": "antiferromagnetic"}, "notes_on_the_results": {"notes": ["Every transition is moved up by 0.51 eV, which makes the least direct gap 2.58 eV, as in HSE06. That is also its band gap.", "The transition across r²SCAN+U's least direct gap is forbidden or nearly so: its Kane energy 2|p|²/m is under 0.01 eV. The first transition at that point whose mean Kane energy is 1 eV or more lies 2.25 eV higher.", "Direct absorption that is under 1 per μm, but can still matter in a thick piece, begins at the least direct gap of 2.58 eV.", "Some polarisation reaches 1 per μm at 3.55 eV, and at 3.87 eV all of them do, a spread of 0.32 eV. By axis, it is first reached at 3.87 eV along a, 3.55 eV along b and 3.66 eV along c.", "Up to 10 eV, the mean ε₂, smoothed, has peaks of 2.1 at 5.6 eV, 2.3 at 6.8 eV and 2.7 at 8.2 eV.", "The mean index rises by 0.0333 from 656 to 486 nm, for an Abbe number of 28.4, which doesn't count, since the crystal absorbs at or near those wavelengths.", "Sunlight (AM1.5G) offers 5.3 mA/cm² above the band gap of 2.58 eV, of which a film 500 nm thick on a mirror, with no reflection at its front, absorbs 0.8. With only the radiative loss of a perfect absorber with that gap, a film's efficiency would be 1.7%."]}, "run_times": {"this_property": ["HSE06 single point with band energies (28 atoms, 24 k-points, bands at 4 k-points, spin-polarised): 86 s on 16 vCPUs (AMD EPYC).", "r²SCAN+U single point with independent-particle optics, 2 runs (28 atoms, 150 k-points, spin-polarised): 87 s (1 k-point for the optics, 58 empty bands) and 23 min (90 empty bands) on 16 vCPUs (AMD EPYC).", "Together these used 7.0 vCPU-hours."]}}